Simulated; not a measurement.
{"formula": "Rb2SmInI6", "space_group": "R3", "property": "refractive index and optical absorption", "method": {"name": "r²SCAN+rVV10 by independent particles, moved to HSE06's gap, without excitons, local fields, phonons or spin–orbit coupling", "program": "our DFT code", "known_error": "We have no test with 4f electrons held in the core, and in our tests on 54 other crystals with direct gaps over 1.2 eV, it missed the refractive index measured below the gap by 3% on average."}, "notes": ["The 4f electrons of Sm are held in the core, so every transition from or to them is missing, and the real crystal can absorb light below these onsets.", "Spin–orbit coupling, which is left out, may lower the onsets.", "The onsets share the error of HSE06's gap. In our tests on six semiconductors with 4f electrons in the core, HSE06's gap was narrower than the measured one, mostly an edge of absorption, by 0.35 eV on average and by up to 0.6.", "Coordinates of k are in the reciprocal axes of the conventional cell.", "The remaining notes are on the crystal's structure and ground state.", "Sm is calculated as trivalent, with its 4f electrons held in the core, so their moment and levels are left out. Its PAW file is pslibrary's, regenerated with an added f projector that was set by agreement with VASP.", "Sm's empty 4f level may really lie below the conduction band, and narrow the gap.", "The ground state leaves out spin–orbit coupling, which may narrow its gap.", "The gap in r²SCAN+rVV10 is usually too narrow, unless a real 4f level lies inside it."], "structure": {"cell": {"a": 8.905, "c": 20.527}, "sites": [["Rb", "3a", 0, 0, 0], ["Rb", "3a", 0, 0, 0.482], ["Sm", "3a", 0, 0, 0.7131], ["In", "3a", 0, 0, 0.2198], ["I", "9b", 0.0176, 0.4133, 0.461], ["I", "9b", 0.0783, 0.7083, 0.2904]], "relaxed_in": "r²SCAN+rVV10", "starting_structure": "a calculated one from the Alexandria database"}, "values": {"refractive_index_at_long_wavelengths": 2.01, "electronic_permittivity": 4.05, "refractive_index_at_589_nm": 2.13, "refractive_index_at_589_nm_by_polarisation": {"across c": 2.15, "along c": 2.1}, "birefringence_at_long_wavelengths": 0.04, "birefringence_at_589_nm": 0.045, "abbe_number": 9.8, "onset_of_direct_absorption_at_1_per_μm_eV": 3.07, "onset_above_band_gap_eV": 0.02, "onset_of_direct_absorption_at_10_per_μm_eV": 3.28, "direct_absorption_at_589_nm_per_μm": 0, "efficiency_of_an_ideal_solar_cell_0.5_μm_thick_by_direct_absorption_percent": 3.6}, "ground_state": {"method": "r²SCAN+rVV10", "program": "our DFT code", "energy_above_hull_meV_per_atom": 61, "magnetic_order_without_4f_moments": "none"}, "notes_on_the_results": {"notes": ["Every transition is moved up by 0.46 eV, which makes the least direct gap 3.07 eV, as in HSE06. The band gap in HSE06 is 3.05 eV, and without phonons nothing is absorbed between the two.", "The transition across r²SCAN+rVV10's least direct gap, at the zone-boundary point k = (0.5, 0, 0.5), is allowed: its Kane energy 2|p|²/m is 1.21 eV, as a mean over polarisations (0.72 across c and 2.2 along c).", "The polarisations' onsets lie close together: their spread, from where one reaches 1 per μm to where all do, is 0.01 eV.", "Up to 10 eV, the mean ε₂, smoothed by 0.1 eV, has 5 peaks, of which the lowest in energy and the most prominent are 3.0 at 3.5 eV, 6.2 at 4.6 eV, 4.4 at 5.5 eV and 4.6 at 7.8 eV.", "Sunlight (AM1.5G) offers 1.6 mA/cm² above the band gap of 3.05 eV, of which a film 500 nm thick on a mirror, with no reflection at its front, absorbs 1.4. With only the radiative loss of a perfect absorber with that gap, a film's efficiency would be 3.6%."]}, "run_times": {"this_property": ["Our DFT code, HSE06 single point with band energies (10 atoms, 3×3×3 k-mesh, bands at 6 k-points): 1.7 min on 16 vCPUs (AMD EPYC).", "Our DFT code, r²SCAN+rVV10 single point with independent-particle optics (10 atoms, 50 k-points, 154 bands, k·p interpolation between the k-points): 43 s on 4 vCPUs (AMD EPYC).", "Our DFT code, r²SCAN+rVV10 single point with independent-particle optics (10 atoms, 50 k-points, 1 k-point for the optics, 34 empty bands): 35 s on 4 vCPUs (AMD EPYC).", "Together these used 33 vCPU-minutes."]}}